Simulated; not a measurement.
{"formula": "Na4Al3Si3O12Br", "space_group": "P-43n", "property": "relaxed structure and formation energy", "method": {"name": "r²SCAN", "program": "dft", "known_error": "On oxides and halides in our tests, it missed measured formation enthalpies by 0.07 eV per atom and volumes by 1% on average. Its competing phases and elements may have used any of our builds. Put on one zero, their energies agreed within 0.13 meV per atom in nine of ten, but about one magnetic run in fifty ended in another state."}, "notes": ["A learned potential took the relaxation's first steps, and DFT finished it. No distortion of lower symmetry was looked for, except any that an order of spins or orbitals brings, so the crystal may be unstable against one.", "The hull is built from a list of measured and predicted phases of these elements, in the same method. Most of those were relaxed by a learned potential and then loosely by DFT, which in a few left the potential's cell as it was.", "Our list of phases has no other structure of this formula, so none was compared.", "The gap in r²SCAN is typically 20 to 30% too narrow, by our tests."], "values": {"formation_energy_eV_per_atom": -2.897, "energy_above_hull_meV_per_atom": 0, "cohesive_energy_eV_per_atom": 5.7, "band_gap_eV": 5.3, "gap_is_direct": true, "least_direct_gap_eV": 5.3, "density_g_per_cm3": 2.47, "volume_Å3_per_atom": 15.45, "magnetic_order": "none", "dimensions_of_bonding": 3, "is_polar": false, "nearest_neighbours_Å": {"Si–O": 1.62, "Al–O": 1.74, "Na–O": 2.33, "Na–Br": 2.87}, "neighbours": {"Na": "6 O (3 at 2.33 and 3 at 3.06 Å) and 1 Br at 2.87 Å", "Al": "4 O at 1.74 Å [AlO₄ tetrahedron]", "Si": "4 O at 1.62 Å [SiO₄ tetrahedron]", "O": "1 Si at 1.62 Å, 1 Al at 1.74 Å (Si–O–Al 139°) and 2 Na at 2.33 and 3.06 Å", "Br": "4 Na at 2.87 Å"}, "shortest_distances_of_other_pairs_Å": {"Al–Si": 3.16, "Na–Al": 3.31, "Na–Si": 3.31}, "lowest_mixture_of_other_formulas": [{"formula": "NaAlSiO4", "space_group": "Pca2_1", "share_of_atoms": 0.913, "formation_energy_eV_per_atom": -2.976, "structure_is_from": "the Materials Project"}, {"formula": "NaBr", "space_group": "Fm-3m", "share_of_atoms": 0.087, "formation_energy_eV_per_atom": -1.807, "structure_is_from": "the Materials Project"}], "energy_above_that_mixture_meV_per_atom": -23}, "measured": ["Measured at 293 K: a = 8.930 Å (European Journal of Solid State and Inorganic Chemistry 26, 619, 1989; COD 4030255). The relaxed volume is 0.2% smaller. In the measured cell, the relaxed fractional coordinates put every atom within 0.07 Å of its measured place. One Al atom's 4 nearest O in the measured crystal lie at a mean of 1.68 Å, and in the relaxed one the same atoms lie at a mean of 1.74 Å. Either the calculation or the measurement may be at fault, since published coordinates are often much less sure than the cell.", "Measured: volume 15.48 Å³/atom (293 K, diffraction)."], "structure": {"cell": {"a": 8.925}, "sites": [["Na", "8e", 0.1856, 0.1856, 0.1856], ["Al", "6c", 0.25, 0.5, 0], ["Si", "6d", 0.25, 0, 0.5], ["O", "24i", 0.0595, 0.3601, 0.65], ["Br", "2a", 0, 0, 0]], "relaxed_in": "r²SCAN", "before_relaxation": {"source": "a measured one from the Crystallography Open Database", "space_group": "P-43n", "cell": {"a": 8.93}, "sites": [["Na", "8e", 0.1856, 0.1856, 0.1856], ["Al", "6c", 0.25, 0.5, 0], ["Si", "6d", 0.25, 0, 0.5], ["O", "24i", 0.056, 0.3542, 0.6469], ["Br", "2a", 0, 0, 0]]}}, "notes_on_the_results": {"notes": ["Through its 6 O and 1 Br, Na shares edges with 3 Al and 3 Si, and corners with 9 Na. Through its 4 O, Al shares edges with 4 Na, and corners with 4 Si. Through its 4 O, Si shares edges with 4 Na, and corners with 4 Al.", "The formation energy is relative to bcc Na, fcc Al, diamond Si, O₂ molecules and solid Br₂.", "The relaxed crystal is itself among the listed phases, one from the Materials Project, and the Materials Project or the COD lists a sample in its space group.", "No moments survive from a start with parallel spins.", "The band gap is direct, at Γ."]}, "run_times": {"relaxation_and_ground_state": ["The learned potential PET-MAD, first guess at the structure, which DFT may not use (46 atoms): 16 s on 4 vCPUs (AMD EPYC).", "r²SCAN single point, 2 runs (46 atoms): 12 s (54 k-points) and 14 s (3×3×3 k-mesh, spin-polarised) on 16 vCPUs (AMD EPYC).", "r²SCAN relaxation (46 atoms, 3×3×3 k-mesh, 5 steps): 13 s on 16 vCPUs (AMD EPYC).", "r²SCAN single point with band energies, 2 runs (46 atoms, 3×3×3 k-mesh, bands at 26 k-points): 21 to 25 s each on 16 vCPUs (AMD EPYC).", "r²SCAN single point with band energies (46 atoms, 3×3×3 k-mesh, bands at 3 k-points): 31 s on 4 vCPUs (AMD EPYC).", "Together these used 26 vCPU-minutes."]}}